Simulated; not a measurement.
{"formula": "Co2FeAl", "space_group": "P4/mmm", "property": "magnetocrystalline anisotropy and orbital moments", "method": {"name": "r²SCAN with spin–orbit coupling, in the projected form, by second variation, summed by tetrahedra, without the spins' canting", "program": "dft", "known_error": "On 20 ferromagnetic metals in our tests, given their measured structures and orders, it had the measured easy direction for 16 and the anisotropy constant within a factor of two for 10, but another order can reverse its sign. r²SCAN has no unique form for spins that can tilt. On 60 random magnets with small cells, in the DFT code but with smearing, older PAW data and coarser k-meshes, the spin–orbit part in its multicollinear form, which we trust less, differed from the projected form's by a median of 21%, and had the other sign for 6."}, "notes": ["The anisotropy is for 0 K, and includes the dipolar energy. We haven't tested the orbital moments against measurements.", "The remaining notes are on the crystal's structure and ground state.", "r²SCAN puts the magnetic metals Cr, Fe and Co too low in energy beside many of their compounds, so one that has been made can seem unstable, most of all where that element is among its competing phases.", "r²SCAN can give a metal moments that are too large, or that the real one lacks, and can choose the wrong order."], "structure": {"cell": {"a": 3.983, "c": 2.865}, "sites": [["Co", "2e", 0, 0.5, 0.5], ["Fe", "1a", 0, 0, 0], ["Al", "1c", 0.5, 0.5, 0]], "relaxed_in": "r²SCAN", "starting_structure": "a calculated one from the Open Quantum Materials Database"}, "values": {"anisotropy_constant_MJ_per_m3": -0.19, "anisotropy_energy_meV_per_magnetic_atom": -0.018, "easy_plane_at_right_angles_to": "c", "direction_is_clear_of_the_k_point_error": true, "field_that_turns_it_out_of_the_plane_T": 0.37, "spin_magnetisation_T": 1.28, "orbital_moments_μB": {"spins along c": {"Co": 0.034, "Fe": 0.046}, "spins along a": {"Co": 0.04, "Fe": 0.048}}}, "measured": ["Measured on Co2FeAl (Fm-3m): saturation magnetisation 1.23 T (bulk)."], "ground_state": {"method": "r²SCAN", "program": "dft", "energy_above_hull_meV_per_atom": 31, "magnetic_order": "ferromagnetic"}, "notes_on_the_results": {"notes": ["Spin–orbit coupling is added to the collinear state by second variation. In r²SCAN the spin moments within atomic spheres are Co 1.30, Fe 2.96, Al −0.10 μB. The magnetic atoms are taken to be those of Co and Fe.", "The spins lie in the plane at right angles to c. Along c they cost 0.0177 meV per magnetic atom more, so K = −0.187 MJ/m³, to within about 0.006 from the k-points and how they are summed.", "In meV per magnetic atom, the energy along a less that along c is made of −0.0324 from spin–orbit coupling in second variation with smearing, +0.0003 from removing the smearing and +0.0144 from the dipolar fields between the atoms (without a sample's shape). Half the change in each element's spin–orbit energy is Co −0.0165, Fe −0.0160, Al −0.0002. That splits what two elements cause together equally between them, and would add up to the first part if second order were exact.", "Orbital moments are means over a site's atoms, projected on orthogonalised (Löwdin) atomic orbitals, in second variation, and positive where parallel to the atom's spin.", "As a magnet it has no easy axis, and so no magnetic hardness.", "The dipolar part is summed over the spin density of the run without spin–orbit coupling. It leaves out each atom's field on itself, taking an atom to be all the points that lie nearest to it. With touching spheres as the atoms, it would be +0.0139 meV per magnetic atom, in place of +0.0144.", "In its projected form, r²SCAN sees the spin density only along the direction that is being tested, so a tilt of the spins away from that direction has no exchange field. Symmetry lets the spins cant when they lie along some of these directions. The projected form leaves out the energy of that canting, which can exceed the whole anisotropy, and reverse its sign.", "The finest k-mesh has 8,192 points. The directions' energies are summed on it by tetrahedra, which have no smearing but converge more slowly with the k-mesh. The density, the spin and orbital moments and the elements' shares have a Gaussian smearing of 0.1 eV. The PAW data and the cutoff, of 561 eV, are the defaults of the DFT code.", "The remaining notes are on the crystal's structure and ground state.", "The crystal lies 31 meV per atom above another structure of this formula, one from the Materials Project in space group Fm-3m."]}, "run_times": {"this_property": ["r²SCAN single point (4 atoms, 1,024 k-points, spin-polarised): 23 s on 4 vCPUs (Intel Xeon).", "NumPy and SciPy, dipolar sum over the spin density: 2 s on 4 vCPUs (Intel Xeon).", "r²SCAN single point with force-theorem magnetic anisotropy, continued from the converged state (4 atoms, 1,024 k-points, 8,192-point k-mesh for the non-self-consistent bands, spin-polarised): 2.5 min on 4 vCPUs (Intel Xeon).", "Together these used 12 vCPU-minutes."]}}